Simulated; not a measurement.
{"material": "amorphous SiO₂/largely crystalline HfO₂ with an oxide layer of 75% Ag and 25% Mg", "family": "dipole layers between amorphous silica and largely crystalline hafnia", "design": {"dopant": "Mg", "codopant": "Ag", "share": 75}, "added_cations_1e14_per_cm2": {"Ag": 5.44, "Mg": 1.81}, "method": "Learned potentials made this structure. NEP89 quenched the two films, and PET-MAD relaxed them, and then, with every mass set to 25 u, melted the middle of the stack at 5000 K, held it at 3200 K for 4.5 ps, cooled it to 1400 K in 9 ps and then to 100 K, and relaxed it. r²SCAN at 500 eV (PAW, Γ point, dipole correction) then relaxed it for up to 12 steps, towards 0.12 eV/Å. Atoms tagged 0 stayed where the potentials put them, and those tagged 2 moved as one body. The undoped stacks' and crystalline oxides' values were calculated beforehand in the DFT code, with the same PAW files. A threshold shift is the vacuum step of a blank, which is the same stack with a layer of HfO₂, less this stack's.", "check_against_measurements": "This method missed its check: for six elements, differences between mean shifts were 0.32 V off, where 0.25 was allowed and predicting no change gives 0.44. That supports a large change's direction, and not its size. The other quantities are unchecked. No measured shift was compared for Ag.", "limits": "There is no silicon channel, gate metal or fixed charge, and the layer was put at the interface by hand. The potentials have no explicit long-range electrostatics. PET-MAD's energies favour large dipoles more than r²SCAN's do, so it probably exaggerates differences between layers. The slab's free faces can set its gap. The melt's height is fixed by an assumed volume for each oxide, which the added thickness mostly repeats.", "note": "This is one small glass. Its step scatters from glass to glass by 0.6 to 1.2 V, depending on the layer, so only the mean of many is a prediction. A state's shares are as the DFT code divides it among the atoms, and another division would give other shares.", "zero_of_the_shifts": "The blank only adds HfO₂ to HfO₂, which should shift nothing, yet its vacuum step lies 0.26 ± 0.05 V from that of the stack with no layer, for an unknown cause. So the zero of these shifts is unsure by about that much, and those from the blank were mostly more negative than the measured ones.", "threshold_shift_of_all_cells_V": {"mean": -0.831, "standard_error": 0.078, "cells": 123, "mean_from_the_stack_with_no_layer": -0.569}, "r2SCAN": {"vacuum_step_hafnia_less_silica_eV": -0.87, "slab_gap_eV": 2.347, "highest_filled_state_shares": {"Si": 0.02, "O": 0.41, "Hf": 0.01, "Ag": 0.57, "Mg": 0.0}, "lowest_empty_state_shares": {"Si": 0.03, "O": 0.38, "Hf": 0.02, "Ag": 0.57, "Mg": 0.01}, "threshold_shift_V": -1.532, "largest_force_left_eV_per_angstrom": 0.352, "dopants": {"Ag": {"effective_coordination_number": 3.08, "oxygen_bond_angstrom": 2.339, "share_of_its_oxygens_on_Si": 0.75, "share_of_its_oxygens_on_Hf": 0.38}, "Mg": {"effective_coordination_number": 3.96, "oxygen_bond_angstrom": 1.973, "share_of_its_oxygens_on_Si": 0.71, "share_of_its_oxygens_on_Hf": 0.43}}, "Si_O_Si_bridges": 42, "oxygens_on_one_Si": 12, "O_O_bonds": 0}, "structure_from_the_learned_potentials": {"cell_angstrom": [10.5, 10.5, 28.0], "elements": "Si O O O O O Si Si Si O O Si O O O O Si O Si O O Si Si O O O Si O O Si O O Si Si O Si O Si O O Si Si Si O O O O O Si O O O O O O O O O Si O O O Si O Si O Si O O O Si O Hf Hf Hf O O O O O O O O O O O O Hf Hf Hf O O Hf Hf Hf O Hf Hf O Hf Hf O O O O O Hf O O O Hf Hf O Hf O O O Hf O Hf O O O O O O O O Hf O O O O O O Hf Hf Hf O Hf O O O O Ag O Ag Ag O Ag O O Mg Mg O Ag Ag", "tags": "1110001011101001010110000001010001111000110010010101001010110110100101012222112221122111111211222121212111221111211122122111122222122121222111221111111111111", "positions_angstrom": [[7.51, 5.004, 10.98], [8.697, 5.358, 9.816], [4.469, 10.131, 9.623], [1.648, 9.165, 5.461], [3.771, 7.743, 5.083], [7.476, 1.032, 5.724], [1.414, 2.631, 12.894], [8.667, 5.42, 8.137], [3.616, 8.289, 13.347], [2.132, 2.606, 14.369], [6.331, 6.114, 11.302], [5.131, 8.196, 5.87], [10.157, 7.997, 14.634], [7.151, 5.95, 8.017], [3.136, 3.356, 7.026], [4.422, 6.891, 13.114], [9.757, 3.975, 6.115], [4.371, 7.275, 17.239], [4.71, 3.02, 6.998], [4.209, 2.75, 10.848], [2.212, 4.105, 9.306], [0.182, 9.459, 6.077], [2.316, 7.725, 5.779], [6.136, 0.165, 7.746], [9.752, 8.157, 5.74], [8.655, 4.036, 7.303], [6.038, 0.501, 6.186], [2.0, 9.74, 10.433], [9.465, 2.635, 5.31], [3.081, 3.969, 10.693], [4.958, 1.707, 6.06], [1.26, 6.576, 5.36], [10.224, 6.617, 5.925], [3.507, 9.17, 10.454], [4.727, 2.051, 17.07], [5.628, 2.622, 10.021], [7.167, 2.459, 14.362], [5.891, 5.716, 7.028], [1.317, 1.88, 8.328], [0.708, 3.971, 6.832], [6.059, 10.312, 9.313], [4.969, 5.69, 12.176], [0.189, 0.71, 8.487], [9.818, 6.382, 7.496], [1.364, 1.198, 12.154], [0.458, 9.828, 7.653], [9.933, 0.17, 5.361], [6.346, 1.197, 10.205], [9.016, 1.282, 6.077], [2.046, 3.708, 11.882], [6.062, 6.858, 5.854], [10.348, 0.457, 10.057], [9.345, 1.273, 7.698], [4.539, 5.926, 7.92], [3.55, 7.712, 9.734], [2.402, 7.455, 7.389], [10.346, 6.84, 12.284], [9.585, 5.311, 5.187], [0.402, 8.057, 13.172], [3.867, 5.328, 11.015], [4.741, 8.423, 7.441], [3.962, 9.144, 11.991], [0.825, 10.456, 11.276], [5.104, 2.772, 8.543], [8.143, 1.23, 14.728], [5.697, 9.625, 5.364], [1.774, 3.389, 7.897], [6.733, 3.711, 10.396], [5.662, 4.224, 6.428], [5.288, 4.425, 13.126], [3.788, 7.325, 8.196], [7.081, 9.213, 9.844], [4.488, 4.585, 22.477], [7.988, 9.838, 22.495], [6.238, 1.921, 21.38], [7.988, 0.806, 21.103], [2.693, 9.686, 18.321], [7.675, 0.399, 16.079], [6.24, 8.544, 22.864], [4.489, 3.332, 20.892], [7.992, 8.587, 20.91], [2.686, 7.282, 19.262], [0.098, 9.429, 12.291], [6.236, 5.733, 22.91], [6.235, 0.487, 22.916], [8.004, 2.519, 17.365], [2.015, 7.999, 13.428], [6.424, 1.088, 17.583], [4.35, 8.628, 18.75], [6.149, 6.118, 17.197], [6.273, 7.527, 19.207], [4.488, 0.805, 21.095], [9.832, 6.842, 16.175], [1.066, 3.384, 18.718], [4.488, 9.84, 22.492], [0.988, 0.806, 21.096], [0.988, 4.587, 22.483], [8.249, 3.732, 18.876], [4.49, 8.585, 20.909], [4.384, 3.291, 18.715], [7.987, 4.585, 22.481], [1.059, 7.144, 17.177], [2.738, 0.49, 22.913], [6.624, 4.815, 18.603], [4.439, 4.76, 17.184], [2.718, 4.653, 19.115], [2.74, 7.175, 21.389], [9.735, 3.293, 22.856], [9.816, 2.102, 19.254], [0.722, 2.11, 17.136], [2.783, 5.917, 17.617], [1.036, 8.588, 18.697], [9.741, 8.546, 22.866], [8.001, 8.577, 18.765], [6.822, 5.488, 15.553], [9.621, 1.7, 15.299], [7.989, 6.061, 21.097], [9.737, 1.924, 21.384], [6.134, 2.186, 19.29], [9.74, 7.176, 21.391], [2.74, 5.734, 22.91], [10.304, 9.656, 17.56], [8.054, 0.042, 18.594], [9.717, 7.655, 19.308], [0.018, 3.301, 13.342], [2.739, 3.294, 22.848], [0.984, 3.333, 20.898], [9.739, 0.489, 22.917], [2.738, 1.922, 21.379], [7.988, 3.334, 20.895], [9.986, 5.134, 15.152], [9.738, 5.734, 22.91], [0.99, 6.058, 21.096], [5.668, 9.8, 17.928], [0.989, 8.584, 20.908], [9.505, 0.981, 17.398], [0.988, 9.84, 22.491], [6.239, 7.176, 21.389], [6.237, 3.292, 22.849], [0.52, 3.307, 15.466], [9.925, 4.651, 18.456], [8.072, 7.364, 17.087], [4.49, 6.058, 21.092], [2.738, 8.546, 22.863], [6.116, 9.791, 14.177], [1.638, 4.425, 16.768], [7.652, 10.019, 11.709], [5.45, 1.877, 12.984], [8.186, 4.731, 12.405], [8.782, 7.753, 10.711], [2.769, 2.163, 19.226], [4.149, 9.14, 14.593], [9.927, 5.133, 13.067], [7.033, 4.364, 14.04], [8.099, 0.071, 13.619], [3.541, 0.054, 16.276], [4.291, 3.441, 15.148]]}, "structure_after_r2SCAN": {"cell_angstrom": [10.5, 10.5, 28.0], "elements": "Si O O O O O Si Si Si O O Si O O O O Si O Si O O Si Si O O O Si O O Si O O Si Si O Si O Si O O Si Si Si O O O O O Si O O O O O O O O O Si O O O Si O Si O Si O O O Si O Hf Hf Hf O O O O O O O O O O O O Hf Hf Hf O O Hf Hf Hf O Hf Hf O Hf Hf O O O O O Hf O O O Hf Hf O Hf O O O Hf O Hf O O O O O O O O Hf O O O O O O Hf Hf Hf O Hf O O O O Ag O Ag Ag O Ag O O Mg Mg O Ag Ag", "tags": "1110001011101001010110000001010001111000110010010101001010110110100101012222112221122111111211222121212111221111211122122111122222122121222111221111111111111", "positions_angstrom": [[7.533, 5.028, 10.926], [8.74, 5.36, 9.788], [4.396, 10.177, 9.578], [1.648, 9.165, 5.461], [3.771, 7.743, 5.083], [7.476, 1.032, 5.724], [1.476, 2.497, 12.718], [8.667, 5.42, 8.137], [3.567, 8.373, 13.298], [2.156, 2.455, 14.207], [6.379, 6.174, 11.177], [5.131, 8.196, 5.87], [9.996, 7.701, 14.459], [7.151, 5.95, 8.017], [3.136, 3.356, 7.026], [4.489, 7.054, 12.996], [9.757, 3.975, 6.115], [4.291, 7.574, 16.877], [4.71, 3.02, 6.998], [4.288, 2.786, 10.861], [2.26, 4.116, 9.29], [0.182, 9.459, 6.077], [2.316, 7.725, 5.779], [6.136, 0.165, 7.746], [9.752, 8.157, 5.74], [8.655, 4.036, 7.303], [6.038, 0.501, 6.186], [1.889, 9.628, 10.22], [9.465, 2.635, 5.31], [3.156, 3.991, 10.666], [4.958, 1.707, 6.06], [1.26, 6.576, 5.36], [10.224, 6.617, 5.925], [3.43, 9.186, 10.375], [4.599, 2.471, 16.718], [5.679, 2.622, 10.005], [7.228, 2.498, 13.999], [5.891, 5.716, 7.028], [1.317, 1.88, 8.328], [0.708, 3.971, 6.832], [6.001, 10.302, 9.304], [5.056, 5.816, 12.124], [0.189, 0.71, 8.487], [9.818, 6.382, 7.496], [1.514, 1.079, 11.968], [0.458, 9.828, 7.653], [9.933, 0.17, 5.361], [6.346, 1.174, 10.193], [9.016, 1.282, 6.077], [2.117, 3.676, 11.83], [6.062, 6.858, 5.854], [10.292, 0.437, 10.042], [9.345, 1.273, 7.698], [4.539, 5.926, 7.92], [3.591, 7.699, 9.738], [2.402, 7.455, 7.389], [10.566, 6.752, 12.058], [9.585, 5.311, 5.187], [0.406, 7.92, 13.128], [3.918, 5.35, 11.035], [4.741, 8.423, 7.441], [3.752, 9.259, 11.938], [0.81, 10.348, 11.19], [5.104, 2.772, 8.543], [8.145, 1.256, 14.445], [5.697, 9.625, 5.364], [1.774, 3.389, 7.897], [6.788, 3.715, 10.346], [5.662, 4.224, 6.428], [5.482, 4.657, 13.16], [3.788, 7.325, 8.196], [6.947, 9.131, 9.821], [4.391, 4.941, 22.1], [7.891, 10.193, 22.118], [6.141, 2.276, 21.003], [7.891, 1.161, 20.726], [2.463, 9.902, 17.853], [7.552, 0.561, 15.817], [6.143, 8.899, 22.487], [4.392, 3.688, 20.515], [7.895, 8.942, 20.533], [2.597, 7.568, 18.872], [0.156, 9.342, 12.266], [6.139, 6.088, 22.533], [6.138, 0.842, 22.539], [7.85, 2.805, 16.961], [2.013, 7.929, 13.52], [6.236, 1.39, 17.207], [4.184, 8.957, 18.341], [6.111, 6.485, 17.011], [6.176, 7.89, 18.77], [4.391, 1.16, 20.718], [9.439, 6.491, 16.043], [1.06, 3.639, 18.345], [4.391, 10.195, 22.115], [0.891, 1.162, 20.719], [0.891, 4.942, 22.105], [8.07, 4.04, 18.448], [4.393, 8.94, 20.532], [4.362, 3.724, 18.33], [7.89, 4.94, 22.104], [0.821, 7.234, 16.87], [2.641, 0.845, 22.536], [6.344, 5.104, 18.414], [4.407, 5.13, 16.75], [2.643, 5.009, 18.704], [2.643, 7.531, 21.012], [9.638, 3.649, 22.478], [9.645, 2.56, 18.888], [0.641, 2.231, 16.924], [2.667, 6.225, 17.175], [0.884, 8.725, 18.294], [9.644, 8.901, 22.489], [8.024, 8.937, 18.408], [7.392, 5.622, 15.68], [9.596, 1.714, 15.087], [7.892, 6.416, 20.72], [9.64, 2.279, 21.007], [6.036, 2.522, 18.906], [9.643, 7.532, 21.013], [2.643, 6.089, 22.533], [9.947, 9.898, 17.504], [7.753, 0.4, 18.31], [9.609, 7.812, 18.976], [0.045, 3.134, 13.061], [2.642, 3.649, 22.471], [0.886, 3.689, 20.521], [9.642, 0.844, 22.54], [2.641, 2.278, 21.002], [7.891, 3.689, 20.518], [9.884, 4.933, 14.791], [9.641, 6.089, 22.533], [0.893, 6.414, 20.719], [5.262, 10.222, 17.379], [0.892, 8.939, 20.531], [9.314, 1.259, 17.17], [0.891, 10.196, 22.114], [6.142, 7.531, 21.012], [6.14, 3.647, 22.472], [0.514, 3.291, 15.185], [9.613, 5.057, 17.716], [7.905, 7.731, 16.8], [4.392, 6.414, 20.714], [2.641, 8.901, 22.485], [6.14, 9.746, 14.183], [1.595, 4.546, 16.434], [7.542, 9.841, 11.682], [5.414, 1.73, 12.928], [8.237, 4.808, 12.329], [8.919, 7.741, 10.7], [2.678, 2.532, 18.847], [4.113, 9.264, 14.504], [10.064, 5.035, 12.781], [7.272, 4.462, 14.069], [8.195, 0.014, 13.447], [3.196, 0.499, 15.844], [4.345, 3.594, 14.779]]}, "run_times": ["melt and quench of 2 cells with the learned potential PET-MAD, 64 runs (157 atoms): 2,581 to 6,597 s each on 4 vCPUs (AMD EPYC, Intel Xeon).", "r²SCAN relaxation, 125 runs (157 atoms): 120 to 1,118 s each on 16 vCPUs (AMD EPYC, Intel Xeon).", "HSE06 single point, 4 runs (157 atoms): 373 to 488 s each on 16 vCPUs (AMD EPYC)."]}